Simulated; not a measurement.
{"film": "amorphous Ga₂O₃", "guest": "Ba", "method": "Plane-wave PAW DFT in our DFT code, at Γ, in fixed periodic cells with one added atom of the guest. Many starts were proposed by a learned potential, and r²SCAN found every structure here, with a cutoff of 330 eV, coarse grids and a held total spin. Energies are single points at those structures, with a free spin and the program's search for lower electronic states, in r²SCAN, r²SCAN+rVV10 and PBEsol at 570 eV, and in HSE06 and DD-PBE0 at 510 eV. (The cutoffs are smooth, and the program's warnings quote their upper ends, 10% higher.) Another method may prefer another site, spin or path than r²SCAN's. DD-PBE0 is PBE0 with 1/ε∞ of exact exchange, here 0.29. A full shell with a wide gap was tested for a magnetic state only in r²SCAN. There is no spin–orbit coupling, and no thermal or zero-point term. A cell's highest filled and lowest empty Kohn–Sham levels are given where they lie at the guest, shifted for its images, which can put them outside the gap.", "cells": "The film is modelled by 6 periodic cells, with no surface, which were chosen from 8 for a low energy and a wide gap. First the learned potential PET-MAD-S 1.6 quenched them from the melt at a median rate of about 50 K/ps, with springs to keep hot anions from pairing. r²SCAN, in an earlier build of our DFT code, then aged each by keeping whichever of over 100 local disturbances lowered it, and r²SCAN+rVV10 relaxed it to zero stress. This record uses 2 of them.", "check_against_measurements": "We found no measured energy of solution or charge level to check these against. Ten ions' bonds in silica, two silicate glasses and As₂Se₃ were a mean of 3.7% from those in X-ray absorption, and mostly too long, which missed our mark of 3%. The measured ions have compensating charges nearby, which these lack, and six are in a glass of another composition.", "known_errors": "Cells scatter by a median 0.14 eV, and in 10 trials another seed's first search moved the stablest energy by a mean of 0.15 eV (each about 6% of a typical one), and at worst by 0.65 eV. In cells four times as large, 9 energies at charge +1 moved by a mean of 0.02 eV (about 1%), 16 at +2 by 0.10 eV (2%), and 10 at higher charges by 0.25 eV (5%), and at worst by 0.53 eV. About a tenth of charged sites have a potential that is centred away from the guest, and can be further off. VASP's r²SCAN, at the same structures, differed from 21 energies of solution by a mean of 0.04 eV (1.5%). A search twice as hard found a site over 0.1 eV lower for 16 of 81 charges, and ended that much higher for 3. Real films have rarer and deeper sites, and other defects, than a few small cells do, and their density may differ.", "film_alone": {"atoms_in_a_cell": {"Ga": 42, "O": 63}, "density_g_per_cm3": 5.33, "r²SCAN_permittivity_at_Γ_as_a_median_of_three_cells": {"static": 11.27, "optical": 3.47}, "gap_at_Γ_eV": {"r²SCAN": 2.6, "r²SCAN+rVV10": 2.55, "PBEsol": 1.95, "HSE06": 3.78, "DD-PBE0": 4.93}}, "definitions": "An energy of solution is that of moving one atom from its own crystal (bcc Ba, relaxed in each semilocal method on a dense mesh), or from the vacuum, to the lowest site found in a cell. Any electrons go to or from the middle of that method's gap. A real contact sets another Fermi level, and each eV higher adds the charge × 1 eV, so a negative energy needn't mean that the metal dissolves. A charge is the whole cell's, and needn't be the guest's oxidation state. Its images are corrected by Kumagai and Oba's scheme. Charges from 0 to +2 were tried. A learned potential relaxed over 100 starts in a cell, in its voids and its bonds, and at each charge r²SCAN relaxed the lowest few and some others. In cell 1 r²SCAN also started from low sites found there for Pb. The guest replaces no atom, so a slow reaction with the film could end lower. A charge has values only if r²SCAN leaves no loose electron, hole or spin in the film in at least half of the cells, though the film's own bonds may take up or give a pair of electrons. A level under 0 or over the gap lies in a band. Two of the film's atoms count as bonded up to 0.33 Å over their covalent radii's sum, unless both are Si, Ge, B or P and they share two or more N, O or C neighbours. A bond is listed as broken or made only if their distance also changes by over 0.5 Å, and a metal's contacts with metals, Si or Ge aren't listed.", "stablest_charge_at_mid-gap": {"r²SCAN": "+2", "r²SCAN+rVV10": "+2", "PBEsol": "+2", "HSE06": "+2", "DD-PBE0": "+2"}, "its_mean_energy_of_solution_eV": {"from_its_crystal": {"r²SCAN": -6.32, "r²SCAN+rVV10": -6.77, "PBEsol": -6.25}, "from_the_free_atom": {"r²SCAN": -8.33, "r²SCAN+rVV10": -8.97, "PBEsol": -8.36, "HSE06": -8.02, "DD-PBE0": -8.24}}, "references'_moments_μB": {"an_atom_of_its_crystal": {"r²SCAN": 0.0, "r²SCAN+rVV10": 0.1, "PBEsol": 0.0}}, "methods_agree_on": {"the_sign_from_its_crystal": true, "the_sign_from_the_free_atom": true}, "by_charge": {"+2": {"mean_from_its_crystal_eV": {"r²SCAN": -6.32, "r²SCAN+rVV10": -6.77, "PBEsol": -6.25}, "mean_from_the_free_atom_eV": {"r²SCAN": -8.33, "r²SCAN+rVV10": -8.97, "PBEsol": -8.36, "HSE06": -8.02, "DD-PBE0": -8.24}, "r²SCAN_lowest_sites": {"cell 1": {"from_its_crystal_eV": -6.12, "charge_correction_in_that_eV": 0.83, "film's_bonds_changed": "none", "neighbours_Å": "O 2.62, O 2.65, O 2.72, O 2.82, O 2.86, O 2.93, O 3.12, O 3.15", "guest's_Bader_charge_e": 1.64, "cell's_moment_μB": 0, "atoms_within_3.6_Å_of_the_guest_xyz": "O -2.35 -0.35 -1.09; O 1.62 -2.09 0.12; O 0.68 -1.22 -2.34; O 1.93 0.00 2.06; O 0.83 2.41 1.30; O 1.07 2.21 -1.59; O -2.39 1.31 1.51; O -0.75 0.44 3.03; Ga 2.36 -1.71 -1.59; Ga -0.79 2.27 2.36; Ga -3.28 0.86 -0.10; Ga 0.69 -0.57 3.31; Ga -2.96 -1.98 -0.50"}, "cell 2": {"from_its_crystal_eV": -6.52, "charge_correction_in_that_eV": 0.86, "film's_bonds_changed": {"broken": {"Ga–O": 32}, "made": {"Ga–O": 33}}, "neighbours_Å": "O 2.60, O 2.66, O 2.79, O 2.87, O 2.88, O 3.09, O 3.31, O 3.35, O 3.37", "guest's_Bader_charge_e": 1.67, "cell's_moment_μB": 0, "atoms_within_3.6_Å_of_the_guest_xyz": "O 1.61 -0.90 1.83; O -1.12 -1.87 -1.52; O -2.79 -0.09 -0.07; O 0.44 1.56 2.37; O 2.05 -1.23 -1.62; O -1.53 -2.34 1.31; Ga 2.18 0.84 2.32; Ga -2.56 -2.08 -0.31; O 3.14 0.80 0.68; O 1.38 2.94 -0.78; O -1.94 0.07 2.75"}}}}, "charges_with_no_value": {"0": "In r²SCAN an electron lies in the film, away from the guest, in most or all of the cells.", "+1": "In r²SCAN an electron lies in the film, away from the guest, in most or all of the cells."}, "doubts": ["Some of these results are doubtful; see the notes after them."], "notes_on_the_results": {"doubts": ["At charge +2 in cell 2, the film ends 0.76 eV lower in r²SCAN once the guest is taken out again, and that gain isn't counted."]}, "run_times": ["the guest's starting places, by geometry alone, 2 runs: 6 to 7 s each on 4 vCPUs (AMD EPYC 9755).", "relaxations with a learned potential, and not DFT, 12 runs (106 atoms): 3 to 11 s each on one shared H100.", "relaxations at each charge, in r²SCAN at the searches' cutoff, in our DFT code, 2 runs (106 atoms): 28 to 36 s each on one H100.", "relaxations at each charge, in r²SCAN at the searches' cutoff, in our DFT code, 2 runs (106 atoms): 2 to 42 s each on 4 vCPUs (AMD EPYC 9755).", "single points in r²SCAN, then r²SCAN+rVV10, then PBEsol, with the search for lower states, in our DFT code, 4 runs (105 to 106 atoms): 54 to 111 s each on 8 vCPUs (AMD EPYC, AMD EPYC 9755).", "single points in HSE06, then DD-PBE0, with the search for lower states, in our DFT code, 2 runs (105 atoms): 13 s each on one H200.", "relaxations of the film with the guest taken out, in r²SCAN at the searches' cutoff, in our DFT code, 2 runs (105 atoms): 57 to 91 s each on 4 vCPUs (AMD EPYC 9755).", "single points in HSE06, then DD-PBE0, with the search for lower states, in our DFT code, 2 runs (106 atoms): 18 to 20 s each on one H100.", "single points in r²SCAN, with the search for lower states, in our DFT code (105 atoms): 46 s on 8 vCPUs (AMD EPYC 9755).", "the free atom in r²SCAN, in our DFT code (1 atoms): 441 s on 8 vCPUs (AMD EPYC).", "the free atom in r²SCAN+rVV10, in our DFT code (1 atoms): 303 s on 8 vCPUs (AMD EPYC).", "the free atom in PBEsol, in our DFT code (1 atoms): 15 s on 8 vCPUs (AMD EPYC).", "the free atom in HSE06, in our DFT code (1 atoms): 33 s on 8 vCPUs (AMD EPYC).", "the free atom in DD-PBE0, in our DFT code (1 atoms): 74 s on 8 vCPUs (AMD EPYC 9755).", "the guest's own crystal, relaxed in r²SCAN, in our DFT code (1 atoms): 53 s on 8 vCPUs (AMD EPYC).", "the guest's own crystal, relaxed in r²SCAN+rVV10, in our DFT code (1 atoms): 241 s on 8 vCPUs (AMD EPYC).", "the guest's own crystal, relaxed in PBEsol, in our DFT code (1 atoms): 17 s on 8 vCPUs (AMD EPYC)."]}